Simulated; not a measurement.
{"formula": "MgSiN2", "space_group": "Pna2_1", "property": "piezoelectric response", "method": {"name": "r²SCAN, from the Berry phases and stresses of strained cells, the Born charges and the vibrations at Γ, at 0 K", "program": "dft", "known_error": "In our tests of r²SCAN on three crystals like wurtzite, d₃₃ was 2 to 20% from the measured one, and a soft crystal's coefficients, or those whose electrons' and atoms' parts largely cancel, can be much further off."}, "notes": ["The coefficients are the independent ones of one domain, in Voigt's notation, with x along a and y in the plane of a and b. e is for a held strain, and d for a free crystal.", "The remaining notes are on the crystal's structure and ground state.", "The gap in r²SCAN is typically 20 to 30% too narrow, by our tests."], "caution": "The crystal's structure or ground state is in some doubt; see the notes after the results.", "structure": {"cell": {"a": 5.271, "b": 6.454, "c": 4.985}, "sites": [["Mg", "4a", 0.0846, 0.1228, 0], ["Si", "4a", 0.0701, 0.6255, 0.0124], ["N", "4a", 0.0484, 0.5953, 0.3594], ["N", "4a", 0.1094, 0.1557, 0.423]], "relaxed_in": "r²SCAN", "starting_structure": "a calculated one from the Materials Project"}, "values": {"largest_longitudinal_e_C_per_m2": 1.43, "largest_longitudinal_d_pC_per_N": 5.9, "largest_shear_d_pC_per_N": 8.1, "size_of_hydrostatic_d_pC_per_N": 0.6, "largest_longitudinal_g_mV_m_per_N": 61.8, "largest_thickness_coupling_k2_percent": 6.8, "largest_shear_thickness_coupling_k2_percent": 8.9, "largest_clamped_film_e31f_C_per_m2": 1.29, "largest_harvesting_figure_GPa": 18.6, "e_C_per_m2": {"e15": -0.44, "e24": -0.3, "e31": -0.57, "e32": -0.79, "e33": 1.43}, "d_pC_per_N": {"d15": -4.6, "d24": -2.3, "d31": -1.2, "d32": -4.0, "d33": 5.9}, "elastic_constants_GPa": {"C11": 332, "C12": 151, "C13": 76.4, "C22": 322, "C23": 118, "C33": 341, "C44": 132, "C55": 93.7, "C66": 140}}, "ground_state": {"method": "r²SCAN", "program": "dft", "energy_above_hull_meV_per_atom": 0, "magnetic_order": "none"}, "notes_on_the_results": {"notes": ["The longitudinal e is largest in size along c, at +1.43 C/m². Of that, −0.40 comes from the electrons with the atoms held, and +1.83 from the atoms' shifts.", "A plate's most nearly longitudinal thickness vibration has a coupling k² of up to 6.8%, with the plate's normal along c. Along it, the static permittivity with the cell held is 9.3, and the stiffness against stretching is 341 GPa. A shear thickness vibration's k² is up to 8.9%, with the normal along (x, y, z) = (0.00, 0.57, 0.82).", "In a film that its substrate holds in the plane, the transverse coefficient e₃₁,f, which is the charge on its faces for a stretch in the plane, is up to 1.29 C/m² in size, with the film's normal along c. The harvesting figure e₃₁,f²/ε is up to 18.6 GPa, with the normal along c, where the film's relative permittivity is 10.0.", "In size, the largest longitudinal d is 5.9 pC/N, along c. The largest voltage coefficient g of a plate with electrodes on its faces, which is d over the free crystal's permittivity, both along its normal, is 61.8 mV m/N, along c. The largest shear coefficient of any cut is 8.1 pC/N in size, with the field along (x, y, z) = (0.00, 0.55, 0.84), and the shear in a plane that contains the field. The hydrostatic coefficient, which is the polarisation that an equal pressure on all sides gives, is 0.6 pC/N in size. For a field along the polar axis, in whichever sense gives the larger result, the least of the three principal strain coefficients is −4.0 pC/N.", "The remaining notes are on the crystal's structure and ground state.", "Learned potentials relaxed some other structures of this formula and put them higher, and DFT didn't calculate them, so one may still be lower."]}, "run_times": {"this_property": ["r²SCAN DFPT Γ-point phonons, permittivity and Born charges with their ground state (16 atoms, 72 k-points, 288-point k-mesh for the field's response in a reduced basis): 4.5 min on 16 vCPUs (AMD EPYC).", "r²SCAN single point with Berry-phase polarisation, 7 runs (16 atoms, 100 k-points): 20 to 33 s each on 4 vCPUs (AMD EPYC), summing to 2.9 min.", "Together these used 83 vCPU-minutes."]}}